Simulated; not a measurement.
{"formula": "Li2Ca3Br8", "space_group": "Cmce", "property": "band gap", "method": {"name": "HSE06, without phonons or spin–orbit coupling, but for the values that name the coupling", "program": "dft"}, "values": {"band_gap_eV": 5.8, "gap_type": "direct", "valence_top_at": "Γ", "conduction_bottom_at": "Γ", "least_direct_gap_eV": 5.8, "band_gap_with_spin_orbit_eV": 5.72}, "structure": {"cell": {"a": 8.433, "b": 15.928, "c": 11.56}, "sites": [["Li", "8f", 0, 0.1189, 0.3931], ["Ca", "4a", 0, 0, 0], ["Ca", "8e", 0.25, 0.3545, 0.25], ["Br", "8f", 0, 0.0138, 0.7486], ["Br", "8f", 0, 0.2356, 0.2458], ["Br", "16g", 0.2441, 0.1255, 0.9964]], "relaxed_in": "r²SCAN+rVV10", "starting_structure": "a calculated one from the Alexandria database"}, "ground_state": {"method": "r²SCAN+rVV10", "program": "dft", "energy_above_hull_meV_per_atom": 21, "band_gap_eV": 5.08, "magnetic_order": "none"}, "notes_on_the_results": {"notes": ["The gap with spin–orbit coupling is HSE06's, less the 0.08 eV that the coupling takes from the gap in r²SCAN on this structure."], "on_the_method": {"known_error": "In our tests on ten ionic halides to which it gave 4 to 6 eV, HSE06 was 1.1 to 2.6 eV narrower than the measured band gap."}}, "run_times": {"this_property": ["HSE06 single point with band energies (26 atoms, 12 k-points, bands at 3 k-points): 17 s on 32 vCPUs (Intel Xeon).", "r²SCAN single point (26 atoms, 18 k-points): 26 s on 4 vCPUs (Intel Xeon).", "r²SCAN single point (26 atoms, 72 k-points): 17 s on 16 vCPUs (Intel Xeon).", "r²SCAN single point with band energies, 2 runs (26 atoms, 18 k-points): 13 s (bands at 8 k-points) and 23 s (bands at 39 k-points) on 16 vCPUs (Intel Xeon).", "r²SCAN+SOC single point with band energies (26 atoms, 18 k-points, with a search for the band edges over many further k-points): 58 s on 16 vCPUs (Intel Xeon).", "Together these used 40 vCPU-minutes.", "Of these, the runs added for a study of the band edges with spin–orbit coupling (methods run: r²SCAN, r²SCAN+SOC) used 31 vCPU-minutes.", "A calculation may also rest on runs that weren't added for it."]}}